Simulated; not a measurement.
{"formula": "Ti4WC4N", "space_group": "R-3m", "property": "electric field gradients and quadrupole couplings", "method": {"name": "r²SCAN", "program": "dft", "known_error": "In our tests on 74 crystals, 83 quadrupole couplings of various elements lay typically 10% from the measured ones, and within 25% four times in five, though small ones can be far off."}, "notes": ["The gradients are for atoms at rest. Vzz is the tensor's principal value of largest size. A coupling is the size of eQVzz/h, for the isotope's tabulated quadrupole moment Q (Stone, IAEA, INDC(NDS)-0833, 2021). A site's number counts its element's sites in the structure's order.", "Spin–orbit coupling is left out, which can move the gradients at and beside W. In our tests it moved some heavy elements' by next to nothing, and Bi's in Bi₂Se₃ by over half.", "We haven't compared a gradient at W with measurement, so the known error doesn't cover it."], "caution": "Some of these results are doubtful; see the notes after them.", "structure": {"cell": {"a": 3.046, "c": 37.425}, "sites": [["Ti", "6c", 0, 0, 0.2], ["Ti", "6c", 0, 0, 0.4007], ["W", "3a", 0, 0, 0], ["C", "6c", 0, 0, 0.1009], ["C", "6c", 0, 0, 0.2997], ["N", "3b", 0, 0, 0.5]], "relaxed_in": "r²SCAN", "starting_structure": "a calculated one, made by putting other elements into a structure from the Materials Project or the Crystallography Open Database and relaxing it with the learned potential PET-OMat"}, "values": {"sites": {"Ti1": {"Vzz_1e21_V_per_m2": 0.16, "asymmetry": 0.0, "isotope": "49Ti", "quadrupole_coupling_size_MHz": 0.964, "highest_NQR_line_MHz": 0.207}, "Ti2": {"Vzz_1e21_V_per_m2": 0.92, "asymmetry": 0.0, "isotope": "49Ti", "quadrupole_coupling_size_MHz": 5.49, "highest_NQR_line_MHz": 1.18}, "W": {"Vzz_1e21_V_per_m2": -10.2, "asymmetry": 0.0}, "C1": {"Vzz_1e21_V_per_m2": 0.05, "asymmetry": 0.0}, "C2": {"Vzz_1e21_V_per_m2": -0.16, "asymmetry": 0.0}, "N": {"Vzz_1e21_V_per_m2": -0.36, "asymmetry": 0.0, "Vzz_axis": "along c", "isotope": "14N", "quadrupole_coupling_size_MHz": 0.18, "highest_NQR_line_MHz": 0.135}}}, "ground_state": {"method": "r²SCAN", "program": "dft", "energy_above_hull_meV_per_atom": 51, "magnetic_order": "none"}, "notes_on_the_results": {"notes": ["By Löwdin's projections, N's p orbital along the axis of Vzz holds 1.43 electrons, and the two across it 1.43 each on average. These counts move charge from anions to cations, so they compare only between sites with like neighbours, and to about 0.03 electron. In our tests an imbalance of under 0.2 electron followed the gradient poorly.", "At Ti1, Ti2, W, C1 and C2, a coarser mesh of k-points may change the gradient by up to a quarter, or by 0.04 × 10²¹ V/m² where it is small."]}, "run_times": {"this_property": ["r²SCAN single point with electric field gradients, 2 runs (10 atoms): 11 s (1,936 k-points) and 16 s (5,292 k-points) on 16 vCPUs (AMD EPYC).", "r²SCAN single point (10 atoms, 1,024 k-points): 18 s on 4 vCPUs (AMD EPYC).", "Together these used 8.4 vCPU-minutes."]}}